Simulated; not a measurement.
{"formula": "MgB2C2", "space_group": "Pnnm", "property": "phonon spectrum", "method": {"name": "harmonic phonons by finite displacements in r²SCAN", "program": "The DFT code for the forces and phonopy 4.13 for the interpolation, with our own scripts for the force constants and sums", "known_error": "In our tests of r²SCAN on insulators without moments, the highest optical frequency at Γ, without any longitudinal shift, was typically 1.3% from the measured one (91 crystals) and the entropy at 298 K 1.2% (62), with nine in ten within about 6 and 4%, but one soft polar mode was 30% too low."}, "notes": ["The force constants are from frozen waves at 10 distinct wavevectors, on a superlattice that is at least 10 Å across.", "The LO–TO splitting is from Born charges and ε∞ found by perturbation theory with r²SCAN.", "The optical frequencies at Γ are without the shift of the longitudinal modes.", "The sums over the modes are given whether or not the crystal survives to each temperature, and leave out anharmonicity and thermal expansion.", "An instability between the calculated wavevectors could be missed, as could a weak one to a uniform strain.", "The Debye temperature is that of a Debye spectrum with the same mean frequency, and can lie far from the usual one, which rests on the sound waves.", "The dispersion's lines are in the reciprocal axes of the conventional cell, and run from Γ up to the wave that doubles the primitive cell. A point with * is interpolated, which is least sure for the lowest branches, and can make a real mode imaginary. At ζ = 0 the longitudinal modes have their shift for that direction.", "Wavevectors q are in the reciprocal axes of the conventional cell.", "The remaining notes are on the crystal's structure and ground state.", "The gap in r²SCAN is typically 20 to 30% too narrow, by our tests."], "structure": {"cell": {"a": 4.616, "b": 7.204, "c": 2.766}, "sites": [["Mg", "2a", 0, 0, 0], ["B", "4g", 0.3819, 0.23, 0], ["C", "4g", 0.2869, 0.7205, 0]], "relaxed_in": "r²SCAN", "starting_structure": "a calculated one from the Materials Project"}, "values": {"has_imaginary_modes": false, "highest_frequency_cm-1": 1275, "optical_frequencies_at_gamma_cm-1": [152, 188, 220, 221, 250, 311, 322, 369, 404, 408, 467, 529, 530, 700, 718, 782, 804, 1025, 1027, 1034, 1034, 1062, 1078, 1141, 1142, 1160, 1164], "highest_longitudinal_frequency_at_gamma_cm-1": 1275, "frequencies_at_zone_boundary_cm-1": {"q = (0, 1/2, 0)": [98, 98, 115, 115, 185, 185, 239, 239, 290, 290, 405, 405, 484, 484, 530, 530, 709, 709, 805, 805, 1026, 1026, 1034, 1034, 1072, 1072, 1142, 1142, 1162, 1162], "q = (1/2, 1/2, 0)": [128, 128, 230, 230, 274, 274, 326, 326, 391, 391, 413, 413, 426, 426, 618, 618, 624, 624, 792, 792, 798, 798, 1088, 1088, 1088, 1088, 1222, 1222, 1227, 1227], "q = (0, 0, 1/2)": [161, 161, 313, 313, 388, 388, 390, 390, 439, 439, 654, 654, 659, 659, 708, 708, 712, 712, 846, 846, 847, 847, 1024, 1024, 1026, 1026, 1085, 1085, 1097, 1097], "q = (0, 1/2, 1/2)": [162, 162, 312, 312, 384, 384, 394, 394, 442, 442, 655, 655, 657, 657, 706, 706, 715, 715, 842, 842, 851, 851, 1023, 1023, 1028, 1028, 1088, 1088, 1094, 1094], "q = (1/2, 0, 0)": [163, 163, 213, 213, 230, 230, 360, 360, 385, 385, 413, 413, 425, 425, 617, 617, 624, 624, 787, 787, 802, 802, 1088, 1088, 1089, 1089, 1209, 1209, 1243, 1243], "q = (1/2, 0, 1/2)": [170, 170, 312, 312, 403, 403, 433, 433, 458, 458, 520, 520, 524, 524, 681, 681, 692, 692, 986, 986, 996, 996, 1022, 1022, 1022, 1022, 1053, 1053, 1054, 1054], "q = (1/2, 1/2, 1/2)": [171, 171, 314, 314, 400, 400, 431, 431, 464, 464, 520, 520, 524, 524, 684, 684, 689, 689, 990, 990, 991, 991, 1020, 1020, 1024, 1024, 1052, 1052, 1054, 1054]}, "dispersion_cm-1": {"(ζ, 0, 0)": {"ζ = 0": [0, 0, 0, 152, 188, 221, 241, 250, 311, 322, 377, 404, 408, 475, 529, 530, 700, 726, 782, 804, 1025, 1027, 1034, 1034, 1062, 1078, 1141, 1142, 1164, 1275], "ζ = 1/4*": [77, 159, 169, 214, 245, 267, 295, 313, 333, 333, 343, 397, 432, 459, 506, 513, 735, 752, 760, 774, 889, 898, 1045, 1047, 1126, 1131, 1156, 1174, 1195, 1271], "ζ = 1/2": [163, 163, 213, 213, 230, 230, 360, 360, 385, 385, 413, 413, 425, 425, 617, 617, 624, 624, 787, 787, 802, 802, 1088, 1088, 1089, 1089, 1209, 1209, 1243, 1243]}, "(0, ζ, 0)": {"ζ = 0": [0, 0, 0, 152, 188, 220, 222, 250, 311, 322, 369, 408, 467, 500, 529, 530, 700, 718, 804, 807, 1025, 1027, 1034, 1034, 1062, 1083, 1141, 1142, 1160, 1164], "ζ = 1/4*": [53, 59, 92, 143, 163, 216, 226, 267, 283, 306, 390, 408, 472, 495, 529, 530, 703, 716, 804, 806, 1026, 1027, 1034, 1034, 1065, 1080, 1141, 1142, 1160, 1163], "ζ = 1/2": [98, 98, 115, 115, 185, 185, 239, 239, 290, 290, 405, 405, 484, 484, 530, 530, 709, 709, 805, 805, 1026, 1026, 1034, 1034, 1072, 1072, 1142, 1142, 1162, 1162]}, "(0, 0, ζ)": {"ζ = 0": [0, 0, 0, 152, 188, 220, 221, 250, 322, 339, 369, 404, 408, 467, 529, 530, 700, 718, 782, 804, 1025, 1027, 1034, 1034, 1062, 1078, 1142, 1160, 1164, 1261], "ζ = 1/4*": [161, 167, 197, 290, 331, 348, 366, 372, 377, 378, 443, 449, 543, 551, 673, 678, 743, 745, 761, 774, 932, 936, 998, 1002, 1043, 1049, 1103, 1108, 1183, 1224], "ζ = 1/2": [161, 161, 313, 313, 388, 388, 390, 390, 439, 439, 654, 654, 659, 659, 708, 708, 712, 712, 846, 846, 847, 847, 1024, 1024, 1026, 1026, 1085, 1085, 1097, 1097]}}, "density_of_states": {"bin_width_cm-1": 100, "percent_of_modes": [0, 7, 7, 14, 10, 6, 8, 12, 4, 5, 14, 9, 3]}, "mean_frequency_cm-1": 664, "mean_frequency_by_element_cm-1": {"Mg": 292, "B": 782, "C": 732}, "debye_temperature_of_the_mean_frequency_K": 1274, "widest_gap_cm-1": 0, "zero_point_energy_meV_per_atom": 123.5, "vibrational_free_energy_meV_per_atom": {"50 K": 124, "100 K": 123, "200 K": 120, "298 K": 113, "600 K": 68, "1000 K": -40}, "vibrational_entropy_J_per_K_mol_atoms": {"50 K": 0.2, "100 K": 1.1, "200 K": 4.7, "298 K": 8.7, "600 K": 20.1, "1000 K": 31.1}, "isochoric_heat_capacity_J_per_K_mol_atoms": {"50 K": 0.5, "100 K": 2.8, "200 K": 8.0, "298 K": 12.4, "600 K": 19.8, "1000 K": 22.8}, "isochoric_specific_heat_at_298_K_J_per_g_K": 0.886, "mean_on_site_force_constant_N_per_m": {"Mg": 142, "B": 440, "C": 450}, "rms_displacement_along_one_axis_at_298_K_Å": {"Mg": 0.078, "B": 0.061, "C": 0.062}, "rms_displacement_along_one_axis_at_0_K_Å": {"Mg": 0.053, "B": 0.05, "C": 0.05}, "rms_displacement_by_axis_at_298_K_Å": {"Mg": {"a": 0.096, "b": 0.072, "c": 0.061}, "B": {"a": 0.055, "b": 0.072, "c": 0.054}, "C": {"a": 0.052, "b": 0.08, "c": 0.05}}}, "ground_state": {"method": "r²SCAN", "program": "dft", "energy_above_hull_meV_per_atom": 0, "magnetic_order": "none"}, "notes_on_the_results": {"notes": ["The zone's boundary is listed only where a wave doubles the cell. The softest mode there has 39% of its kinetic energy on C, 37% on B and 23% on Mg, and moves the atoms mostly along a.", "The spectrum has no gap wider than 6 cm⁻¹."]}, "run_times": {"this_property": ["r²SCAN single point (10 atoms, 384 k-points): 10 s on 4 vCPUs (AMD EPYC).", "r²SCAN single point, 62 runs: from 6 s (10 atoms, 384 k-points) to 59 s (40 atoms, 96 k-points) on 16 vCPUs (AMD EPYC), summing to 22 min.", "r²SCAN DFPT permittivity and Born charges with their ground state (10 atoms, 168 k-points, further k-points of its own for the field's response): 15 s on 16 vCPUs (AMD EPYC).", "phonopy, phonon spectrum and thermal properties from given force constants (10 atoms): 3 s on 4 vCPUs (AMD EPYC).", "phonopy, phonon density of states from given force constants (10 atoms): 2 s on 4 vCPUs (AMD EPYC).", "phonopy, phonon dispersion from given force constants (10 atoms): 2 s on 4 vCPUs (AMD EPYC).", "Together these used 5.9 vCPU-hours."]}}